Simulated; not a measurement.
{"series": "Core levels of the products of the adsorption of AlEt3 on the bare (100) faces of group IV", "what_changes": "the crystal", "about": "These values are gathered from the members' own records, and the series may have further members that aren't given here. A pair of members is compared in the methods that have both. The methods disagree on it if two put it in opposite orders, each by more than any stated margin, and it's otherwise too close to tell if one is within that margin. Signs are counted likewise. A percentage is null where the mean size is within the margin. Agreement between methods doesn't show that they're right.", "quantities": [{"quantity": "Al 2p3/2 binding energy from the clean face's vacuum level, in eV", "methods_and_checks": ["Plane-wave PAW DFT in VASP 6.6.1, as the difference of total energies with and without a core hole, corrected on a surface for the hole's periodic images. Each functional takes the same structure, which r²SCAN+rVV10 in our DFT code relaxed, mostly from a learned potential's proposal. Each element's binding energies are tied to one measured line, so the functionals' agreement on their size shows little, and it's their changes between members that test them. The runs have a frozen core, and on our test molecules r²SCAN's 2p shifts of Al, Si, P and S were on average 6 to 7% larger than all-electron PySCF's, by up to 0.6 eV, and some metals' were off by as large a share or more. A small shift whose initial- and final-state parts nearly cancel can be off by a larger one. A member with unlike atoms of an element gives the sort that its note names. Unless the quantity names an element, that atom can be of another element from one member to the next, as the one that binds comes first. Outside metals each face has its own zero, its vacuum level, so a change of binding energy between faces includes that of their potentials, and spectra wouldn't show it as it stands. Members can differ in their site and coverage, and their own records have the known errors."], "members": [{"member": "bare Si(100), with buckled dimers (p(2×2))", "note": "2p3/2 of Al in C4H10Al, bonded to 2 C, and to 2 Si of the surface; its sort is unchecked against measurements", "r²SCAN": 77.15, "HSE06": 77.11, "PBEsol": 77.15}, {"member": "bare Si₀.₅Ge₀.₅(100), with buckled dimers (p(2×2))", "note": "2p3/2 of Al in C4H10Al, bonded to 2 C, and to Ge of the surface; its sort is unchecked against measurements", "r²SCAN": 77.99, "HSE06": 77.97, "PBEsol": 77.88}, {"member": "bare Ge(100), with buckled dimers (p(2×2))", "note": "2p3/2 of Al in C4H10Al, bonded to 2 C, and to Ge of the surface; its sort is unchecked against measurements", "r²SCAN": 77.81, "HSE06": 77.79, "PBEsol": 77.71}], "agreement": {"margin": 0.1, "all methods": {"on_each_member's_sign": {"agree": 3, "disagree": 0}, "on_each_pair's_order": {"agree": 3, "disagree": 0}}, "HSE06 against r²SCAN": {"on_each_member's_sign": {"agree": 3, "disagree": 0}, "on_each_pair's_order": {"agree": 3, "disagree": 0}, "mean_difference": -0.0267, "mean_absolute_difference_as_percent_of_the_mean_size": 0.0, "mean_absolute_difference_in_changes_between_members_as_percent_of_their_mean_size": 2.4}, "PBEsol against r²SCAN": {"on_each_member's_sign": {"agree": 3, "disagree": 0}, "on_each_pair's_order": {"agree": 3, "disagree": 0}, "mean_difference": -0.07, "mean_absolute_difference_as_percent_of_the_mean_size": 0.1, "mean_absolute_difference_in_changes_between_members_as_percent_of_their_mean_size": 13.1}}}, {"quantity": "shift from free AlEt3's Al bonded to 3 C, in eV", "methods_and_checks": ["Plane-wave PAW DFT in VASP 6.6.1, as the difference of total energies with and without a core hole, corrected on a surface for the hole's periodic images. Each functional takes the same structure, which r²SCAN+rVV10 in our DFT code relaxed, mostly from a learned potential's proposal. Each element's binding energies are tied to one measured line, so the functionals' agreement on their size shows little, and it's their changes between members that test them. The runs have a frozen core, and on our test molecules r²SCAN's 2p shifts of Al, Si, P and S were on average 6 to 7% larger than all-electron PySCF's, by up to 0.6 eV, and some metals' were off by as large a share or more. A small shift whose initial- and final-state parts nearly cancel can be off by a larger one. A member with unlike atoms of an element gives the sort that its note names. Unless the quantity names an element, that atom can be of another element from one member to the next, as the one that binds comes first. Outside metals each face has its own zero, its vacuum level, so a change of binding energy between faces includes that of their potentials, and spectra wouldn't show it as it stands. Members can differ in their site and coverage, and their own records have the known errors."], "members": [{"member": "bare Si(100), with buckled dimers (p(2×2))", "note": "2p3/2 of Al in C4H10Al, bonded to 2 C, and to 2 Si of the surface; counted from free AlEt3's Al bonded to 3 C; its sort is unchecked against measurements", "r²SCAN": -1.75, "HSE06": -1.77, "PBEsol": -1.73}, {"member": "bare Si₀.₅Ge₀.₅(100), with buckled dimers (p(2×2))", "note": "2p3/2 of Al in C4H10Al, bonded to 2 C, and to Ge of the surface; counted from free AlEt3's Al bonded to 3 C; its sort is unchecked against measurements", "r²SCAN": -0.91, "HSE06": -0.91, "PBEsol": -0.99}, {"member": "bare Ge(100), with buckled dimers (p(2×2))", "note": "2p3/2 of Al in C4H10Al, bonded to 2 C, and to Ge of the surface; counted from free AlEt3's Al bonded to 3 C; its sort is unchecked against measurements", "r²SCAN": -1.1, "HSE06": -1.09, "PBEsol": -1.17}], "agreement": {"margin": 0.1, "all methods": {"on_each_member's_sign": {"agree": 3, "disagree": 0}, "on_each_pair's_order": {"agree": 3, "disagree": 0}}, "HSE06 against r²SCAN": {"on_each_member's_sign": {"agree": 3, "disagree": 0}, "on_each_pair's_order": {"agree": 3, "disagree": 0}, "mean_difference": -0.00333, "mean_absolute_difference_as_percent_of_the_mean_size": 0.8, "mean_absolute_difference_in_changes_between_members_as_percent_of_their_mean_size": 3.6}, "PBEsol against r²SCAN": {"on_each_member's_sign": {"agree": 3, "disagree": 0}, "on_each_pair's_order": {"agree": 3, "disagree": 0}, "mean_difference": -0.0433, "mean_absolute_difference_as_percent_of_the_mean_size": 4.5, "mean_absolute_difference_in_changes_between_members_as_percent_of_their_mean_size": 11.9}}}, {"quantity": "C 1s binding energy from the clean face's vacuum level, in eV", "methods_and_checks": ["Plane-wave PAW DFT in VASP 6.6.1, as the difference of total energies with and without a core hole, corrected on a surface for the hole's periodic images. Each functional takes the same structure, which r²SCAN+rVV10 in our DFT code relaxed, mostly from a learned potential's proposal. Each element's binding energies are tied to one measured line, so the functionals' agreement on their size shows little, and it's their changes between members that test them. The runs have a frozen core, and on our test molecules r²SCAN's 2p shifts of Al, Si, P and S were on average 6 to 7% larger than all-electron PySCF's, by up to 0.6 eV, and some metals' were off by as large a share or more. A small shift whose initial- and final-state parts nearly cancel can be off by a larger one. A member with unlike atoms of an element gives the sort that its note names. Unless the quantity names an element, that atom can be of another element from one member to the next, as the one that binds comes first. Outside metals each face has its own zero, its vacuum level, so a change of binding energy between faces includes that of their potentials, and spectra wouldn't show it as it stands. Members can differ in their site and coverage, and their own records have the known errors."], "members": [{"member": "bare Si(100), with buckled dimers (p(2×2))", "note": "1s of C in C2H5, bonded to 2 H and C, and to Si of the surface; its sort is unchecked against measurements", "r²SCAN": 288.97, "HSE06": 288.97, "PBEsol": 288.99}, {"member": "bare Si₀.₅Ge₀.₅(100), with buckled dimers (p(2×2))", "note": "1s of C in C2H5, bonded to 2 H and C, and to Si of the surface; its sort is unchecked against measurements", "r²SCAN": 288.82, "HSE06": 288.81, "PBEsol": 288.85}, {"member": "bare Ge(100), with buckled dimers (p(2×2))", "note": "1s of C in C2H5, bonded to 2 H and C, and to Ge of the surface; its sort is unchecked against measurements", "r²SCAN": 288.64, "HSE06": 288.63, "PBEsol": 288.69}], "agreement": {"margin": 0.1, "all methods": {"on_each_member's_sign": {"agree": 3, "disagree": 0}, "on_each_pair's_order": {"agree": 3, "disagree": 0}}, "HSE06 against r²SCAN": {"on_each_member's_sign": {"agree": 3, "disagree": 0}, "on_each_pair's_order": {"agree": 3, "disagree": 0}, "mean_difference": -0.00667, "mean_absolute_difference_as_percent_of_the_mean_size": 0.0, "mean_absolute_difference_in_changes_between_members_as_percent_of_their_mean_size": 3.0}, "PBEsol against r²SCAN": {"on_each_member's_sign": {"agree": 3, "disagree": 0}, "on_each_pair's_order": {"agree": 3, "disagree": 0}, "mean_difference": 0.0333, "mean_absolute_difference_as_percent_of_the_mean_size": 0.0, "mean_absolute_difference_in_changes_between_members_as_percent_of_their_mean_size": 9.1}}}, {"quantity": "shift from free AlEt3's C bonded to 2 H, C and Al, in eV", "methods_and_checks": ["Plane-wave PAW DFT in VASP 6.6.1, as the difference of total energies with and without a core hole, corrected on a surface for the hole's periodic images. Each functional takes the same structure, which r²SCAN+rVV10 in our DFT code relaxed, mostly from a learned potential's proposal. Each element's binding energies are tied to one measured line, so the functionals' agreement on their size shows little, and it's their changes between members that test them. The runs have a frozen core, and on our test molecules r²SCAN's 2p shifts of Al, Si, P and S were on average 6 to 7% larger than all-electron PySCF's, by up to 0.6 eV, and some metals' were off by as large a share or more. A small shift whose initial- and final-state parts nearly cancel can be off by a larger one. A member with unlike atoms of an element gives the sort that its note names. Unless the quantity names an element, that atom can be of another element from one member to the next, as the one that binds comes first. Outside metals each face has its own zero, its vacuum level, so a change of binding energy between faces includes that of their potentials, and spectra wouldn't show it as it stands. Members can differ in their site and coverage, and their own records have the known errors."], "members": [{"member": "bare Si(100), with buckled dimers (p(2×2))", "note": "1s of C in C2H5, bonded to 2 H and C, and to Si of the surface; counted from free AlEt3's C bonded to 2 H, C and Al; its sort is unchecked against measurements", "r²SCAN": -0.39, "HSE06": -0.43, "PBEsol": -0.48}, {"member": "bare Si₀.₅Ge₀.₅(100), with buckled dimers (p(2×2))", "note": "1s of C in C2H5, bonded to 2 H and C, and to Si of the surface; counted from free AlEt3's C bonded to 2 H, C and Al; its sort is unchecked against measurements", "r²SCAN": -0.54, "HSE06": -0.59, "PBEsol": -0.63}, {"member": "bare Ge(100), with buckled dimers (p(2×2))", "note": "1s of C in C2H5, bonded to 2 H and C, and to Ge of the surface; counted from free AlEt3's C bonded to 2 H, C and Al; its sort is unchecked against measurements", "r²SCAN": -0.72, "HSE06": -0.77, "PBEsol": -0.79}], "agreement": {"margin": 0.1, "all methods": {"on_each_member's_sign": {"agree": 3, "disagree": 0}, "on_each_pair's_order": {"agree": 3, "disagree": 0}}, "HSE06 against r²SCAN": {"on_each_member's_sign": {"agree": 3, "disagree": 0}, "on_each_pair's_order": {"agree": 3, "disagree": 0}, "mean_difference": -0.0467, "mean_absolute_difference_as_percent_of_the_mean_size": 8.5, "mean_absolute_difference_in_changes_between_members_as_percent_of_their_mean_size": 3.0}, "PBEsol against r²SCAN": {"on_each_member's_sign": {"agree": 3, "disagree": 0}, "on_each_pair's_order": {"agree": 3, "disagree": 0}, "mean_difference": -0.0833, "mean_absolute_difference_as_percent_of_the_mean_size": 15.2, "mean_absolute_difference_in_changes_between_members_as_percent_of_their_mean_size": 6.1}}}, {"quantity": "shift from free AlEt3's C bonded to 3 H and C, in eV", "methods_and_checks": ["Plane-wave PAW DFT in VASP 6.6.1, as the difference of total energies with and without a core hole, corrected on a surface for the hole's periodic images. Each functional takes the same structure, which r²SCAN+rVV10 in our DFT code relaxed, mostly from a learned potential's proposal. Each element's binding energies are tied to one measured line, so the functionals' agreement on their size shows little, and it's their changes between members that test them. The runs have a frozen core, and on our test molecules r²SCAN's 2p shifts of Al, Si, P and S were on average 6 to 7% larger than all-electron PySCF's, by up to 0.6 eV, and some metals' were off by as large a share or more. A small shift whose initial- and final-state parts nearly cancel can be off by a larger one. A member with unlike atoms of an element gives the sort that its note names. Unless the quantity names an element, that atom can be of another element from one member to the next, as the one that binds comes first. Outside metals each face has its own zero, its vacuum level, so a change of binding energy between faces includes that of their potentials, and spectra wouldn't show it as it stands. Members can differ in their site and coverage, and their own records have the known errors."], "members": [{"member": "bare Si(100), with buckled dimers (p(2×2))", "note": "1s of C in C2H5, bonded to 3 H and C; counted from free AlEt3's C bonded to 3 H and C; its sort is unchecked against measurements", "r²SCAN": -0.76, "HSE06": -0.77, "PBEsol": -0.86}, {"member": "bare Si₀.₅Ge₀.₅(100), with buckled dimers (p(2×2))", "note": "1s of C in C2H5, bonded to 3 H and C; counted from free AlEt3's C bonded to 3 H and C; its sort is unchecked against measurements", "r²SCAN": -0.98, "HSE06": -1.01, "PBEsol": -1.06}, {"member": "bare Ge(100), with buckled dimers (p(2×2))", "note": "1s of C in C2H5, bonded to 3 H and C; counted from free AlEt3's C bonded to 3 H and C; its sort is unchecked against measurements", "r²SCAN": -1.09, "HSE06": -1.12, "PBEsol": -1.15}], "agreement": {"margin": 0.1, "all methods": {"on_each_member's_sign": {"agree": 3, "disagree": 0}, "on_each_pair's_order": {"agree": 2, "disagree": 0, "too_close_to_tell": 1}}, "HSE06 against r²SCAN": {"on_each_member's_sign": {"agree": 3, "disagree": 0}, "on_each_pair's_order": {"agree": 3, "disagree": 0}, "mean_difference": -0.0233, "mean_absolute_difference_as_percent_of_the_mean_size": 2.5, "mean_absolute_difference_in_changes_between_members_as_percent_of_their_mean_size": 6.1}, "PBEsol against r²SCAN": {"on_each_member's_sign": {"agree": 3, "disagree": 0}, "on_each_pair's_order": {"agree": 2, "disagree": 0, "too_close_to_tell": 1}, "mean_difference": -0.08, "mean_absolute_difference_as_percent_of_the_mean_size": 8.5, "mean_absolute_difference_in_changes_between_members_as_percent_of_their_mean_size": 12.1}}}, {"quantity": "shift from the substrate's own line, of a surface atom that the species has changed, in eV", "methods_and_checks": ["Plane-wave PAW DFT in VASP 6.6.1, as the difference of total energies with and without a core hole, corrected on a surface for the hole's periodic images. Each functional takes the same structure, which r²SCAN+rVV10 in our DFT code relaxed, mostly from a learned potential's proposal. Each element's binding energies are tied to one measured line, so the functionals' agreement on their size shows little, and it's their changes between members that test them. The runs have a frozen core, and on our test molecules r²SCAN's 2p shifts of Al, Si, P and S were on average 6 to 7% larger than all-electron PySCF's, by up to 0.6 eV, and some metals' were off by as large a share or more. A small shift whose initial- and final-state parts nearly cancel can be off by a larger one. A member with unlike atoms of an element gives the sort that its note names. Unless the quantity names an element, that atom can be of another element from one member to the next, as the one that binds comes first. Outside metals each face has its own zero, its vacuum level, so a change of binding energy between faces includes that of their potentials, and spectra wouldn't show it as it stands. Members can differ in their site and coverage, and their own records have the known errors."], "members": [{"member": "bare Si(100), with buckled dimers (p(2×2))", "note": "2p3/2 of surface Si bonded to 3 Si, and to C of the species; its sort is unchecked against measurements", "r²SCAN": 0.15, "HSE06": 0.17, "PBEsol": 0.12}, {"member": "bare Si₀.₅Ge₀.₅(100), with buckled dimers (p(2×2))", "note": "3d5/2 of surface Ge bonded to 3 Si, and to Al of the species; its sort is unchecked against measurements", "r²SCAN": -0.18, "HSE06": -0.15, "PBEsol": -0.17}, {"member": "bare Ge(100), with buckled dimers (p(2×2))", "note": "3d5/2 of surface Ge bonded to 3 Ge, and to C of the species; its sort is unchecked against measurements", "r²SCAN": -0.09, "HSE06": -0.07, "PBEsol": -0.08}], "agreement": {"margin": 0.1, "all methods": {"on_each_member's_sign": {"agree": 2, "disagree": 0, "too_close_to_tell": 1}, "on_each_pair's_order": {"agree": 2, "disagree": 0, "too_close_to_tell": 1}}, "HSE06 against r²SCAN": {"on_each_member's_sign": {"agree": 2, "disagree": 0, "too_close_to_tell": 1}, "on_each_pair's_order": {"agree": 2, "disagree": 0, "too_close_to_tell": 1}, "mean_difference": 0.0233, "mean_absolute_difference_as_percent_of_the_mean_size": 16.7, "mean_absolute_difference_in_changes_between_members_as_percent_of_their_mean_size": 3.0}, "PBEsol against r²SCAN": {"on_each_member's_sign": {"agree": 2, "disagree": 0, "too_close_to_tell": 1}, "on_each_pair's_order": {"agree": 2, "disagree": 0, "too_close_to_tell": 1}, "mean_difference": -0.00333, "mean_absolute_difference_as_percent_of_the_mean_size": 11.9, "mean_absolute_difference_in_changes_between_members_as_percent_of_their_mean_size": 12.1}}}]}